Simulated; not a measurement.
{"series": "Core levels after a step on bare Mo(110): AlMe₃ monomer loses one Me after another, the first as it arrives from the gas", "what_changes": "the number of ligands already lost", "about": "These values are gathered from the members' own records, and the series may have further members that aren't given here. A pair of members is compared in the methods that have both. The methods disagree on it if two put it in opposite orders, each by more than any stated margin, and it's otherwise too close to tell if one is within that margin. Signs are counted likewise. A percentage is null where the mean size is within the margin. Agreement between methods doesn't show that they're right.", "quantities": [{"quantity": "Al 2p3/2 binding energy from the Fermi level, in eV", "methods_and_checks": ["Plane-wave PAW DFT in VASP 6.6.1, as the difference of total energies with and without a core hole, corrected on a surface for the hole's periodic images. Each functional takes the same structure, which r²SCAN+rVV10 in our DFT code relaxed, mostly from a learned potential's proposal. Each element's binding energies are tied to one measured line, so the functionals' agreement on their size shows little, and it's their changes between members that test them. The runs have a frozen core, and on our test molecules r²SCAN's 2p shifts of Al, Si, P and S were on average 6 to 7% larger than all-electron PySCF's, by up to 0.6 eV, and some metals' were off by as large a share or more. A small shift whose initial- and final-state parts nearly cancel can be off by a larger one. A member with unlike atoms of an element gives the sort that its note names. Unless the quantity names an element, that atom can be of another element from one member to the next, as the one that binds comes first. Outside metals each face has its own zero, its vacuum level, so a change of binding energy between faces includes that of their potentials, and spectra wouldn't show it as it stands. Members can differ in their site and coverage, and their own records have the known errors."], "members": [{"member": "0", "note": "2p3/2 of Al in C2H6Al, bonded to 2 C, and to 3 Mo of the surface; its sort is unchecked against measurements", "r²SCAN": 72.19, "RPBE": 72.26, "PBEsol": 72.27}, {"member": "1", "note": "2p3/2 of Al in CH3Al, bonded to C, and to 4 Mo of the surface; its sort is unchecked against measurements", "r²SCAN": 71.91, "RPBE": 72.02, "PBEsol": 72.07}, {"member": "2", "note": "2p3/2 of Al, bonded to 4 Mo of the surface; its sort is unchecked against measurements", "r²SCAN": 71.71, "RPBE": 71.84, "PBEsol": 71.96}], "agreement": {"margin": 0.1, "all methods": {"on_each_member's_sign": {"agree": 3, "disagree": 0}, "on_each_pair's_order": {"agree": 3, "disagree": 0}}, "RPBE against r²SCAN": {"on_each_member's_sign": {"agree": 3, "disagree": 0}, "on_each_pair's_order": {"agree": 3, "disagree": 0}, "mean_difference": 0.103, "mean_absolute_difference_as_percent_of_the_mean_size": 0.1, "mean_absolute_difference_in_changes_between_members_as_percent_of_their_mean_size": 12.5}, "PBEsol against r²SCAN": {"on_each_member's_sign": {"agree": 3, "disagree": 0}, "on_each_pair's_order": {"agree": 3, "disagree": 0}, "mean_difference": 0.163, "mean_absolute_difference_as_percent_of_the_mean_size": 0.2, "mean_absolute_difference_in_changes_between_members_as_percent_of_their_mean_size": 35.4}}}, {"quantity": "C 1s binding energy from the Fermi level, in eV", "methods_and_checks": ["Plane-wave PAW DFT in VASP 6.6.1, as the difference of total energies with and without a core hole, corrected on a surface for the hole's periodic images. Each functional takes the same structure, which r²SCAN+rVV10 in our DFT code relaxed, mostly from a learned potential's proposal. Each element's binding energies are tied to one measured line, so the functionals' agreement on their size shows little, and it's their changes between members that test them. The runs have a frozen core, and on our test molecules r²SCAN's 2p shifts of Al, Si, P and S were on average 6 to 7% larger than all-electron PySCF's, by up to 0.6 eV, and some metals' were off by as large a share or more. A small shift whose initial- and final-state parts nearly cancel can be off by a larger one. A member with unlike atoms of an element gives the sort that its note names. Unless the quantity names an element, that atom can be of another element from one member to the next, as the one that binds comes first. Outside metals each face has its own zero, its vacuum level, so a change of binding energy between faces includes that of their potentials, and spectra wouldn't show it as it stands. Members can differ in their site and coverage, and their own records have the known errors."], "members": [{"member": "0", "note": "1s of C in CH3, bonded to 3 H, and to 3 Mo of the surface; its sort is unchecked against measurements", "r²SCAN": 284.25, "RPBE": 284.3, "PBEsol": 284.35}, {"member": "1", "note": "1s of C in CH3, bonded to 3 H, and to 3 Mo of the surface; its sort is unchecked against measurements", "r²SCAN": 284.17, "RPBE": 284.23, "PBEsol": 284.3}, {"member": "2", "note": "1s of C in CH3, bonded to 3 H, and to 3 Mo of the surface; its sort is unchecked against measurements", "r²SCAN": 284.25, "RPBE": 284.3, "PBEsol": 284.35}], "agreement": {"margin": 0.1, "all methods": {"on_each_member's_sign": {"agree": 3, "disagree": 0}, "on_each_pair's_order": {"agree": 0, "disagree": 0, "too_close_to_tell": 3}}, "RPBE against r²SCAN": {"on_each_member's_sign": {"agree": 3, "disagree": 0}, "on_each_pair's_order": {"agree": 0, "disagree": 0, "too_close_to_tell": 3}, "mean_difference": 0.0533, "mean_absolute_difference_as_percent_of_the_mean_size": 0.0, "mean_absolute_difference_in_changes_between_members_as_percent_of_their_mean_size": null}, "PBEsol against r²SCAN": {"on_each_member's_sign": {"agree": 3, "disagree": 0}, "on_each_pair's_order": {"agree": 0, "disagree": 0, "too_close_to_tell": 3}, "mean_difference": 0.11, "mean_absolute_difference_as_percent_of_the_mean_size": 0.0, "mean_absolute_difference_in_changes_between_members_as_percent_of_their_mean_size": null}}}, {"quantity": "shift from the substrate's own line, of a surface atom that the species has changed, in eV", "methods_and_checks": ["Plane-wave PAW DFT in VASP 6.6.1, as the difference of total energies with and without a core hole, corrected on a surface for the hole's periodic images. Each functional takes the same structure, which r²SCAN+rVV10 in our DFT code relaxed, mostly from a learned potential's proposal. Each element's binding energies are tied to one measured line, so the functionals' agreement on their size shows little, and it's their changes between members that test them. The runs have a frozen core, and on our test molecules r²SCAN's 2p shifts of Al, Si, P and S were on average 6 to 7% larger than all-electron PySCF's, by up to 0.6 eV, and some metals' were off by as large a share or more. A small shift whose initial- and final-state parts nearly cancel can be off by a larger one. A member with unlike atoms of an element gives the sort that its note names. Unless the quantity names an element, that atom can be of another element from one member to the next, as the one that binds comes first. Outside metals each face has its own zero, its vacuum level, so a change of binding energy between faces includes that of their potentials, and spectra wouldn't show it as it stands. Members can differ in their site and coverage, and their own records have the known errors."], "members": [{"member": "0", "note": "3d5/2 of surface Mo bonded to 10 Mo, and to C of the species; its sort is unchecked against measurements", "r²SCAN": -0.17, "RPBE": -0.19, "PBEsol": -0.18}, {"member": "1", "note": "3d5/2 of surface Mo bonded to 10 Mo, and to C of the species; its sort is unchecked against measurements", "r²SCAN": -0.13, "RPBE": -0.15, "PBEsol": -0.15}, {"member": "2", "note": "3d5/2 of surface Mo bonded to 10 Mo, and to C of the species; its sort is unchecked against measurements", "r²SCAN": -0.16, "RPBE": -0.17, "PBEsol": -0.17}], "agreement": {"margin": 0.1, "all methods": {"on_each_member's_sign": {"agree": 3, "disagree": 0}, "on_each_pair's_order": {"agree": 0, "disagree": 0, "too_close_to_tell": 3}}, "RPBE against r²SCAN": {"on_each_member's_sign": {"agree": 3, "disagree": 0}, "on_each_pair's_order": {"agree": 0, "disagree": 0, "too_close_to_tell": 3}, "mean_difference": -0.0167, "mean_absolute_difference_as_percent_of_the_mean_size": 10.9, "mean_absolute_difference_in_changes_between_members_as_percent_of_their_mean_size": null}, "PBEsol against r²SCAN": {"on_each_member's_sign": {"agree": 3, "disagree": 0}, "on_each_pair's_order": {"agree": 0, "disagree": 0, "too_close_to_tell": 3}, "mean_difference": -0.0133, "mean_absolute_difference_as_percent_of_the_mean_size": 8.7, "mean_absolute_difference_in_changes_between_members_as_percent_of_their_mean_size": null}}}]}